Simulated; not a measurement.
{"formula": "NbPd5Al", "space_group": "P4/mmm", "property": "Bader charges", "method": {"name": "r²SCAN, with Bader's analysis of the density", "program": "our DFT code", "known_error": "In our tests on over 100 crystals, our DFT code's and VASP's mean charges of an element differed by 0.01 e in the median, and by about 0.3 e at most, in perchlorates, where our DFT code's match a calculation with all the electrons."}, "notes": ["Sites are numbered by element in the order of the structure's list, and are given only where an element's atoms differ by 0.05 e or more.", "A Bader charge is not an oxidation state: in a salt it's usually smaller, and in an alloy it also counts how the atoms share the space.", "Our own script averages the atoms' charges, and gives any maximum of the density on a bond between two like atoms of a non-metal or metalloid to those atoms.", "Electrons between the atoms, as in an electride, count as an atom's unless the density has a maximum there."], "caution": "The crystal's structure or ground state is in some doubt; see the notes after the results.", "structure": {"cell": {"a": 3.981, "c": 6.878}, "sites": [["Nb", "1a", 0, 0, 0], ["Pd", "1c", 0.5, 0.5, 0], ["Pd", "4i", 0, 0.5, 0.2801], ["Al", "1d", 0.5, 0.5, 0.5]], "relaxed_in": "r²SCAN", "starting_structure": "a calculated one from the Alexandria database"}, "values": {"mean_charges_e": {"Nb": 1.5, "Pd": -0.7, "Al": 1.98}, "charges_of_unlike_sites_e": {"Pd1": -0.45, "Pd2": -0.76}, "mean_basin_volumes_Å3": {"Nb": 12.9, "Pd": 18.1, "Al": 5.6}}, "ground_state": {"method": "r²SCAN", "program": "our DFT code", "energy_above_hull_meV_per_atom": 57, "magnetic_order": "ferromagnetic", "kind_of_order_is_decided_in_this_method": false}, "notes_on_the_results": {"notes": ["The remaining notes are on the crystal's structure and ground state.", "The magnetic order is undecided, since the lowest states are too close to rank with confidence. DFT often gives a metal weak moments that the real one lacks, so this one's may not be real."]}, "run_times": {"this_property": ["Our DFT code, r²SCAN single point with Bader charges (7 atoms, 784 k-points, spin-polarised): 78 s on 4 vCPUs (AMD EPYC)."]}}